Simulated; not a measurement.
{"formula": "MgCd2Te3", "space_group": "Cc", "property": "Raman spectrum", "method": {"name": "harmonic modes at Γ, from force constants by displacements in r²SCAN+rVV10, and Born charges and Raman tensors by perturbation theory in r²SCAN, with Placzek's formula for a powder's areas at 532 nm and 300 K, off resonance", "program": "The DFT code, with our own scripts for the modes, their symmetries and their areas", "known_error": "In our tests on 40 insulators, half of 110 measured Raman lines were met within 1.4%, and nine in ten within 7%; the line of largest area was the one that is measured strongest in 8 of 10 crystals (whose spectra we took from memory), and no efficiency was set against a measured one."}, "notes": ["Strongest means of largest area. Widths aren't calculated, and a narrow line may stand taller.", "Only a few kinds of bond are examined in naming a mode's motion, so it may also stretch others.", "Stability away from Γ wasn't calculated.", "The values leave out spin–orbit coupling.", "The remaining notes are on the crystal's structure and ground state.", "The gap in r²SCAN+rVV10 is typically 20 to 30% too narrow, by our tests.", "With spin–orbit coupling a gap in r²SCAN+rVV10 is usually too narrow, so it needn't be nearer the real one than the gap without."], "caution": "Some of these results are doubtful; see the notes after them.", "values": {"lines_allowed_by_symmetry": 33, "strongest_line_cm-1": 55, "strongest_line_percent_of_area": 33, "strongest_line_efficiency_1e-9_per_cm_per_sr": 200, "total_efficiency_1e-9_per_cm_per_sr": 590, "lines": [{"frequency_cm-1": 29, "symmetry": "A″", "area_percent_of_strongest": null, "kinetic_energy_and_motion": "Te 51%, Cd 47%"}, {"frequency_cm-1": 30, "symmetry": "A′", "area_percent_of_strongest": null, "kinetic_energy_and_motion": "Te 53%, Cd 44%"}, {"frequency_cm-1": 37, "symmetry": "A′", "area_percent_of_strongest": null, "kinetic_energy_and_motion": "Cd 53%, Te 45%"}, {"frequency_cm-1": 40, "symmetry": "A″", "area_percent_of_strongest": null, "kinetic_energy_and_motion": "Te 49%, Cd 48%"}, {"frequency_cm-1": 43, "symmetry": "A″", "area_percent_of_strongest": null, "kinetic_energy_and_motion": "Te 52%, Cd 43%"}, {"frequency_cm-1": 47, "symmetry": "A′", "area_percent_of_strongest": null, "kinetic_energy_and_motion": "Te 55%, Cd 38%"}, {"frequency_cm-1": 55, "symmetry": "A′", "area_percent_of_strongest": 100, "kinetic_energy_and_motion": "Cd 49%, Te 47%"}, {"frequency_cm-1": 56, "symmetry": "A″", "area_percent_of_strongest": 5, "kinetic_energy_and_motion": "Cd 48%, Te 47%"}, {"frequency_cm-1": 60, "symmetry": "A″", "area_percent_of_strongest": 77, "kinetic_energy_and_motion": "Te 55%, Cd 38%"}, {"frequency_cm-1": 63, "symmetry": "A′", "area_percent_of_strongest": 26, "kinetic_energy_and_motion": "Te 62%, Cd 29%"}, {"frequency_cm-1": 109, "symmetry": "A″", "area_percent_of_strongest": 1, "kinetic_energy_and_motion": "Te 62%, Cd 37%"}, {"frequency_cm-1": 114, "symmetry": "A″", "area_percent_of_strongest": 5, "kinetic_energy_and_motion": "Te 74%, Cd 25%"}, {"frequency_cm-1": 114, "symmetry": "A′", "area_percent_of_strongest": 31, "kinetic_energy_and_motion": "Te 84%"}, {"frequency_cm-1": 116, "symmetry": "A′", "area_percent_of_strongest": 12, "kinetic_energy_and_motion": "Te 78%, Cd 20%"}, {"frequency_cm-1": 118, "symmetry": "A″", "area_percent_of_strongest": "<1", "kinetic_energy_and_motion": "Te 87%"}, {"frequency_cm-1": 135, "symmetry": "A′", "area_percent_of_strongest": 7, "kinetic_energy_and_motion": "Cd 55%, Te 44%; stretches Cd–Te"}, {"frequency_cm-1": 136, "symmetry": "A″", "area_percent_of_strongest": 2, "kinetic_energy_and_motion": "Cd 52%, Te 48%; stretches Cd–Te"}, {"frequency_cm-1": 136, "symmetry": "A″", "area_percent_of_strongest": 7, "kinetic_energy_and_motion": "Cd 52%, Te 47%; stretches Cd–Te"}, {"frequency_cm-1": 136, "symmetry": "A′", "area_percent_of_strongest": 8, "kinetic_energy_and_motion": "Cd 56%, Te 43%; stretches Cd–Te"}, {"frequency_cm-1": 141, "symmetry": "A′", "area_percent_of_strongest": 4, "kinetic_energy_and_motion": "Te 53%, Cd 47%; stretches Cd–Te"}, {"frequency_cm-1": 143, "symmetry": "A″", "area_percent_of_strongest": 1, "kinetic_energy_and_motion": "Te 55%, Cd 45%; stretches Cd–Te"}, {"frequency_cm-1": 143, "symmetry": "A′", "area_percent_of_strongest": 2, "kinetic_energy_and_motion": "Te 56%, Cd 44%; stretches Cd–Te"}, {"frequency_cm-1": 145, "symmetry": "A″", "area_percent_of_strongest": "<1", "kinetic_energy_and_motion": "Te 58%, Cd 42%; stretches Cd–Te"}, {"frequency_cm-1": 147, "symmetry": "A′", "area_percent_of_strongest": 4, "kinetic_energy_and_motion": "Te 60%, Cd 40%; stretches Cd–Te"}, {"frequency_cm-1": 149, "symmetry": "A″", "area_percent_of_strongest": 2, "kinetic_energy_and_motion": "Te 62%, Cd 38%; stretches Cd–Te"}, {"frequency_cm-1": 150, "symmetry": "A″", "area_percent_of_strongest": 4, "kinetic_energy_and_motion": "Te 62%, Cd 37%; stretches Cd–Te"}, {"frequency_cm-1": 150, "symmetry": "A′", "area_percent_of_strongest": 3, "kinetic_energy_and_motion": "Te 60%, Cd 39%; stretches Cd–Te"}, {"frequency_cm-1": 244, "symmetry": "A′", "area_percent_of_strongest": 1, "kinetic_energy_and_motion": "Mg 85%; stretches Mg–Te"}, {"frequency_cm-1": 246, "symmetry": "A″", "area_percent_of_strongest": "<1", "kinetic_energy_and_motion": "Mg 87%; stretches Mg–Te"}, {"frequency_cm-1": 248, "symmetry": "A′", "area_percent_of_strongest": "<1", "kinetic_energy_and_motion": "Mg 88%; stretches Mg–Te"}, {"frequency_cm-1": 249, "symmetry": "A″", "area_percent_of_strongest": "<1", "kinetic_energy_and_motion": "Mg 88%; stretches Mg–Te"}, {"frequency_cm-1": 250, "symmetry": "A′", "area_percent_of_strongest": "<1", "kinetic_energy_and_motion": "Mg 88%; stretches Mg–Te"}, {"frequency_cm-1": 259, "symmetry": "A″", "area_percent_of_strongest": "<1", "kinetic_energy_and_motion": "Mg 93%; stretches Mg–Te"}], "optical_modes_by_where_symmetry_allows_them": {"Raman and infrared": "16A′ + 17A″"}, "mean_electronic_permittivity": 6.44}, "structure": {"cell": {"a": 7.946, "b": 13.766, "c": 7.953, "beta": 109.47}, "sites": [["Mg", "4a", 0, 0.0829, 0], ["Cd", "4a", 0.0007, 0.2493, 0.5018], ["Cd", "4a", 0.0013, 0.4166, 0.0012], ["Te", "4a", 0.3715, 0.0836, 0.1244], ["Te", "4a", 0.3776, 0.2522, 0.6251], ["Te", "4a", 0.3784, 0.4189, 0.1291]], "relaxed_in": "r²SCAN+rVV10", "starting_structure": "a calculated one from the Alexandria database"}, "ground_state": {"method": "r²SCAN+rVV10", "program": "dft", "energy_above_hull_meV_per_atom": 2, "magnetic_order": "none"}, "notes_on_the_results": {"notes": ["Its lines under 50 cm⁻¹ aren't counted among the strongest, in the shares or in the efficiencies. They lie close to the laser's own line, and their areas go nearly as the inverse square of an unsure frequency. As calculated, and in percent of the strongest line above 50 cm⁻¹, those areas are under 1 at 29, 2 at 30, 23 at 37, 2 at 40, 3 at 43 and 93 at 47 cm⁻¹.", "The line at 60 cm⁻¹ is 77% as strong as the strongest, so the calculation's error could make them change places.", "In the vibration at 55 cm⁻¹, with the largest move of an atom taken as 0.1 Å, the first-order changes of length include −0.02 to +0.03 Å for Cd–Te (2.82 to 2.83 Å long).", "For the three strongest lines above 50 cm⁻¹, the sites with at least 15% of the kinetic energy are: Cd2 (27%), Cd1 (22%), Te2 (19%) and Te1 (17%) in the A′ line at 55 cm⁻¹; Te2 (31%), Cd1 (26%) and Te3 (18%) in the A″ line at 60 cm⁻¹; Te1 (40%), Te2 (29%) and Te3 (15%) in the A′ line at 114 cm⁻¹. An element's sites are numbered in the structure's order.", "With a least direct gap of only 1.79 eV in r²SCAN+rVV10, the Raman strengths are rough, and in our test a gap of 1.2 eV gave ZnO the wrong strongest line. They grow fast as a gap narrows, so any error in the gap shows in them, and a laser of 2.33 eV that is near the real gap, or above it, gives other strengths, by resonance.", "Polar modes are given at their transverse frequencies, with only the Raman area that is scattered within about 15 cm⁻¹ of those. Their longitudinal and oblique waves scatter at other frequencies, up to 266 cm⁻¹, and are left out of the lines, the total and the shares."]}, "run_times": {"this_property": ["r²SCAN+rVV10 finite-difference Γ-point phonons with their ground state (12 atoms, 36 k-points): 8.2 min on 4 vCPUs (Intel Xeon 6975P-C).", "r²SCAN DFPT permittivity and Born charges with their ground state (12 atoms, 36 k-points, 180-point k-mesh for the density and further k-points of its own for the field's response): 9 s on one H100 GPU.", "r²SCAN DFPT Raman tensors and χ⁽²⁾ with their ground state (12 atoms, 3×3×3 k-mesh, 6×6×6 k-mesh for the density and further k-points of its own for the field's response): 17 min on 16 vCPUs (AMD EPYC).", "Together these used 5.1 vCPU-hours and 9 s of an H100."]}}